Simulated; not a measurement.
{"formula": "Mg3As2", "space_group": "P-3m1", "property": "lattice thermal conductivity", "of": {"temperature_K": 300}, "method": {"name": "the phonons' Boltzmann equation with three-phonon, four-phonon and isotope scattering, and wave-like tunnelling between branches, on forces from r²SCAN", "program": "The DFT code, phono3py 4.13 and FourPhonon 1.3, with our own scripts for the force constants", "known_error": "In our test of r²SCAN near 300 K on 7 crystals with such strongly damped phonons, it was typically a factor of 1.4 from the measured value, and mostly too low."}, "notes": ["The conductivity is a mean over directions, for the perfect lattice as it is at 0 K, whether or not that survives to this temperature.", "The force constants were fitted to the forces in 114 randomly displaced supercells, with Born charges found by perturbation theory with r²SCAN.", "The strongest bonds set the cubic forces' share, which says little of a loosely held atom.", "The carriers' medians are weighted by the heat that each mode carries, and that of the free path needn't be the product of the other two. These medians follow whichever modes still carry the heat, so more scattering can raise them.", "Branches are counted from the lowest at each wavevector.", "The phonons' mesh has 2,475 wavevectors, and a listed mode's share of the heat is that of all its equivalent wavevectors together. The modes nearest Γ also stand for the longer waves that the mesh misses, so their shares, and those of the lowest frequencies, depend on the mesh.", "Tunnelling between branches is in the conductivity, and is left out of the shares of the heat and of the medians.", "An element's sites are numbered in the order in which the structure lists them.", "Wavevectors q are in the reciprocal axes of the conventional cell.", "The remaining notes are on the crystal's structure and ground state.", "A real form can lie above another if it is made at high pressure or temperature. DFT can also misrank two forms, as r²SCAN puts rutile above anatase, and hcp Co above bcc.", "The gap in r²SCAN is typically 20 to 30% too narrow, by our tests."], "caution": "Some of these results are doubtful; see the notes after them.", "structure": {"cell": {"a": 4.261, "c": 6.734}, "sites": [["Mg", "1a", 0, 0, 0], ["Mg", "2d", "1/3", "2/3", 0.3579], ["As", "2d", "1/3", "2/3", 0.7669]], "relaxed_in": "r²SCAN", "starting_structure": "a calculated one from the Materials Project"}, "values": {"conductivity_W_per_m_K": 2.0, "conductivity_by_axis_W_per_m_K": {"a": 1.9, "b": 1.9, "c": 2.1}, "isotopically_pure_conductivity_W_per_m_K": 2.0, "conductivity_in_100_nm_grains_W_per_m_K": 1.6, "conductivity_by_axis_within_one_100_nm_grain_W_per_m_K": {"a": 1.6, "b": 1.6, "c": 1.7}, "frequency_below_which_heat_is_carried_in_100_nm_grains_cm-1": {"50%": 81, "90%": 219}, "percent_of_heat_by_the_lowest_three_branches_in_100_nm_grains": 71, "lattice_thermal_diffusivity_mm2_per_s": 1.1, "isochoric_heat_capacity_MJ_per_m3_K": 1.81, "heat_carriers": {"median_free_path_nm": 8.9, "median_speed_km_per_s": 2.9, "median_lifetime_ps": 2.6, "percent_of_heat_capacity_that_carries_half_the_heat": 1.3}, "frequency_below_which_heat_is_carried_cm-1": {"50%": 65, "90%": 155}, "percent_of_heat_by_frequency_cm-1": {"0 to 50": 38, "50 to 100": 33, "100 to 150": 19, "150 to 200": 2, "200 to 250": 3, "250 to 300": 1, "over 300": 5}, "percent_of_heat_by_branch": {"1": 16, "2": 34, "3": 27, "4": 5, "5": 5, "6": 2, "7 to 15": 12}, "modes_that_carry_the_most_heat": [{"branch": 2, "at": "q = (1/15, 0, 1/11)", "equivalent_wavevectors": 6, "frequency_cm-1": 26, "speed_km_per_s": 3.3, "lifetime_ps": 54, "percent_of_heat": 5.0}, {"branch": 1, "at": "q = (1/15, 0, 1/11)", "equivalent_wavevectors": 6, "frequency_cm-1": 25, "speed_km_per_s": 3.3, "lifetime_ps": 53, "percent_of_heat": 4.9}, {"branch": 3, "at": "q = (1/15, 0, 0)", "equivalent_wavevectors": 6, "frequency_cm-1": 33, "speed_km_per_s": 5.6, "lifetime_ps": 14, "percent_of_heat": 4.5}, {"branch": 3, "at": "q = (0, 0, 1/11)", "equivalent_wavevectors": 2, "frequency_cm-1": 24, "speed_km_per_s": 5.3, "lifetime_ps": 38, "percent_of_heat": 2.8}, {"branch": 2, "at": "q = (0, 1/15, 2/11)", "equivalent_wavevectors": 6, "frequency_cm-1": 37, "speed_km_per_s": 3.3, "lifetime_ps": 36, "percent_of_heat": 2.6}, {"branch": 3, "at": "q = (0, 1/15, 1/11)", "equivalent_wavevectors": 6, "frequency_cm-1": 42, "speed_km_per_s": 5.5, "lifetime_ps": 9.1, "percent_of_heat": 2.4}, {"branch": 2, "at": "q = (1/15, 0, 0)", "equivalent_wavevectors": 6, "frequency_cm-1": 17, "speed_km_per_s": 3.1, "lifetime_ps": 17, "percent_of_heat": 1.8}, {"branch": 2, "at": "q = (1/15, 1/15, 0)", "equivalent_wavevectors": 6, "frequency_cm-1": 36, "speed_km_per_s": 3.3, "lifetime_ps": 17, "percent_of_heat": 1.4}], "heat_capacity_weighted_anharmonic_linewidth_percent_of_frequency": 4.7, "cubic_forces_at_classical_thermal_displacements_percent_of_harmonic": 20, "four_phonon_percent_of_heat_carrying_phonons_scattering": 15, "tunnelling_percent_of_conductivity": 11}, "ground_state": {"method": "r²SCAN", "program": "dft", "energy_above_hull_meV_per_atom": 31, "magnetic_order": "none"}, "notes_on_the_results": {"notes": ["The conductivity would be 18% higher without four-phonon scattering, and 1% higher in the relaxation-time approximation.", "Our own correction for the longest sound waves, which phono3py's mesh samples poorly, gives 9% of the conductivity.", "The grains' walls are taken to scatter every phonon. The conductivity in grains includes 0.21 W/(m K) of tunnelling, which was calculated again with the walls' scattering added to the modes' widths. The values by axis within one grain include tunnelling.", "Tunnelling isn't calculated again for the mean values without four-phonon scattering and with one isotope of each element, but is held at 0.21 W/(m K).", "By the fitted force constants, the lowest optical mode at Γ is 113 cm⁻¹, moving the atoms mostly perpendicular to c, with 87% of its kinetic energy on As and 13% on Mg (13% on Mg2); and the lowest mode of the waves that double the cell, at A, is 55 cm⁻¹, moving the atoms mostly perpendicular to c, with 77% of its kinetic energy on As and 23% on Mg (23% on Mg2). A mode can be low because its atoms are heavy, so these shares needn't show which atom is held most loosely.", "At 300 K its phonons are strongly damped. Heat then also shifts their frequencies, which is left out, and can change the value by a third or more.", "A separate calculation of its harmonic spectrum, by frozen waves, found no imaginary mode at its own wavevectors.", "The remaining notes are on the crystal's structure and ground state.", "The crystal lies 31 meV per atom above another structure of this formula, a measured one (COD 1011347) in space group Ia-3."]}, "run_times": {"this_property": ["Drawing of randomly displaced supercells: 1 s on 4 vCPUs (Intel Xeon).", "r²SCAN single point, 110 runs: from 6 s (20 atoms, 12 k-points) to 65 s (30 atoms, 36 k-points) on 4 vCPUs, summing to 35 min.", "r²SCAN single point, 8 runs (30 atoms, 16 k-points): 4 to 10 s each on 16 vCPUs (AMD EPYC), summing to 58 s.", "r²SCAN DFPT permittivity and Born charges with their ground state (5 atoms, 196 k-points, 1,152-point k-mesh for the density and further k-points of its own for the field's response): 41 s on 4 vCPUs (AMD EPYC 9R45).", "phono3py and FourPhonon, phonon Boltzmann transport with three-phonon scattering and randomly sampled four-phonon processes, after a fit of force constants to given forces (5 atoms, 2,475 three-phonon q-points): 2.4 min on 16 vCPUs (Intel Xeon).", "Together these used 3.2 vCPU-hours."]}}